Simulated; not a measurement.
{"formula": "C8H13I2NO", "space_group": "P2_1", "property": "spin–orbit splittings at the band edges", "method": {"name": "r²SCAN with spin–orbit coupling", "program": "dft", "known_error": "In our tests on 11 semiconductors with no atom heavier than tellurium, r²SCAN's split-off energies were typically 5% under the measured ones (in Carrier and Wei, arXiv:cond-mat/0403409), while its gaps are usually too narrow, and its spin splittings have had only one test against measurement (Sakano et al., arXiv:1205.3005)."}, "notes": ["The bands, and so the gap, were made self-consistent with spin–orbit coupling, with no atom moved.", "Coordinates of k are in the reciprocal axes of the conventional cell.", "The remaining notes are on the crystal's structure and ground state.", "In a crystal of molecules, the gap in r²SCAN+rVV10 was typically 35 to 45% narrower than by G₀W₀ in our tests.", "With spin–orbit coupling a gap in r²SCAN+rVV10 is usually too narrow, so it needn't be nearer the real one than the gap without."], "values": {"r²SCAN_gap_without_the_coupling_eV": 2.71, "r²SCAN_gap_with_the_coupling_eV": 2.46, "valence_top_at": "near k = (0.17, 0, −0.17)", "conduction_bottom_at": "Γ", "valence_spin_splitting_meV": 16, "valence_spin_splitting_coefficient_α_eV_Å": 0.11, "conduction_spin_splitting_meV": 0, "conduction_spin_splitting_coefficient_α_eV_Å": "under 0.05"}, "structure": {"cell": {"a": 8.616, "b": 7.344, "c": 9.227, "beta": 96.38}, "sites": [["C", "2a", 0.0153, 0, 0.1941], ["C", "2a", 0.1449, 0.0124, 0.3183], ["C", "2a", 0.1436, 0.5024, 0.7517], ["C", "2a", 0.2854, 0.5116, 0.8552], ["C", "2a", 0.2896, 0.5112, 0.0001], ["C", "2a", 0.3102, 0.0147, 0.275], ["C", "2a", 0.3118, 0.7936, 0.4633], ["C", "2a", 0.4077, 0.9509, 0.414], ["H", "2a", 0.0251, 0.115, 0.1204], ["H", "2a", 0.0264, 0.8766, 0.1293], ["H", "2a", 0.0805, 0.7426, 0.3726], ["H", "2a", 0.0934, 0.8874, 0.5126], ["H", "2a", 0.1264, 0.1317, 0.3853], ["H", "2a", 0.1879, 0.5047, 0.06], ["H", "2a", 0.3205, 0.9193, 0.1853], ["H", "2a", 0.3276, 0.7666, 0.5799], ["H", "2a", 0.3309, 0.6682, 0.4046], ["H", "2a", 0.3411, 0.1502, 0.2389], ["H", "2a", 0.3925, 0.5172, 0.8038], ["H", "2a", 0.4151, 0.0592, 0.4959], ["H", "2a", 0.4737, 0.409, 0.6011], ["O", "2a", 0.1562, 0.4954, 0.6207], ["N", "2a", 0.1452, 0.8501, 0.4209], ["I", "2a", 0.0712, 0.9958, 0.7639], ["I", "2a", 0.4945, 0.0193, 0.872]], "relaxed_in": "r²SCAN+rVV10", "starting_structure": "a measured one from the Crystallography Open Database"}, "ground_state": {"method": "r²SCAN+rVV10", "program": "dft", "energy_above_hull_meV_per_atom": 169, "magnetic_order": "none"}, "notes_on_the_results": {"notes": ["Without the coupling, the valence edge at the zone-boundary point k = (0.5, 0, −0.5) has three levels within 48 meV. With it, the second pair of levels there lies 30 meV lower than the first, and the third 145 meV lower. The closest fit to one threefold level has a split-off energy of 124 meV. That doesn't count as a value, since without the coupling another level lies only 78 meV beyond them, and may be among those pairs.", "Without the coupling, the conduction edge isn't a threefold level that lies clear of the other bands, so it gets no split-off energy.", "Spins at the valence edge: the band's two branches lie 16 meV apart. The edge lies 0.158 Å⁻¹ from Γ, where time reversal makes them meet, and 3.5 meV higher than the band there. Near Γ they part by 2αk, with a linear coefficient α of 0.11 eV Å roughly along [3 0 1], under 0.05 along [0 1 0], and next to nothing at right angles to both. The edge's offset is partly in a direction with less splitting, and parts the levels only as 0.076 Å⁻¹ would at the largest α. The spins keep mostly to one axis, roughly along [2 0 −1]. Their component along it makes up 100% of their squared length, with each direction of k weighted by its splitting squared. But the spin–orbit field that splits the branches keeps less to one axis than the spins do, since they follow it more fully along some axes than along others. The field's share, which is the largest α² over the sum of α² along α's three principal axes, is 88%, and counts as the overall share. Rashba's pattern makes up 29% of the spins' squared length, with the same weights.", "Spins at the conduction edge: the band's two branches lie within 1 meV of each other. Near Γ they have no splitting that is linear in k, or one with a coefficient under 0.05 eV Å. The fit gives about 0.006, which is too small to be resolved here."]}, "run_times": {"this_property": ["r²SCAN single point, 2 runs (50 atoms): 16 s (3×3×3 k-mesh) and 48 s (72 k-points) on 16 vCPUs (Intel Xeon).", "r²SCAN single point with band energies, 2 runs (50 atoms, 3×3×3 k-mesh): 22 s (bands at 35 k-points) and 56 s (bands at 69 k-points) on 16 vCPUs (Intel Xeon).", "r²SCAN+SOC single point with band energies (50 atoms, 3×3×3 k-mesh, with a search for the band edges over many further k-points): 85 s on 16 vCPUs (AMD EPYC).", "Together these used 61 vCPU-minutes."]}}